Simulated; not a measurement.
{"formula": "Nb5Mo4Pd", "space_group": "P4/mmm", "property": "optical response and colour of a metal", "method": {"name": "r²SCAN", "program": "dft", "known_error": "In our tests on 21 metals, its reflectance near 633 nm missed the measured one by 4 percentage points in the median, but by 19 to 28 in copper, TiN and AuAl₂, and in an earlier test by 38 in VN."}, "notes": ["The spectrum is that of independent particles, without local fields or spin–orbit coupling. The free electrons' damping isn't calculated, but taken as 0.1 eV. The transitions between bands are smeared by 0.1 eV, and their lifetimes, which would smooth peaks and dips, are left out.", "A reflectance is a flat surface's at normal incidence, and the colour is that of its mirror reflection in daylight. They and ε are means over polarisations. The film is free-standing and has that mean ε, and the sunlight is AM1.5G. The sphere is far smaller than the wavelength, and a value for a range is a mean over photon energy.", "The lowest plasmon is taken as the first energy at which ε₁ rises through zero with an ε₂ under 2, or under 5 if that zero is sharp. The strongest peak of energy loss can lie far higher. Over 8 eV ε₁ often grazes zero, so the plasmon can be many eV wide, and another zero could have counted. Its energy hasn't been tested against measurement."], "structure": {"cell": {"a": 3.238, "c": 15.952}, "sites": [["Nb", "1a", 0, 0, 0], ["Nb", "2g", 0, 0, 0.2008], ["Nb", "2g", 0, 0, 0.3961], ["Mo", "2h", 0.5, 0.5, 0.1002], ["Mo", "2h", 0.5, 0.5, 0.3029], ["Pd", "1d", 0.5, 0.5, 0.5]], "relaxed_in": "r²SCAN", "starting_structure": "a calculated one from the Alexandria database"}, "values": {"unscreened_plasma_energy_of_free_electrons_eV": 4.75, "least_unscreened_plasma_energy_over_polarisations_eV": 4.55, "polarisation_of_plasmon_and_onset": "none, as they are those of the mean ε", "lowest_plasmon_eV": 11.06, "interband_onset_eV": null, "reflectance_percent": {"450 nm": 56, "550 nm": 60, "633 nm": 66, "650 nm": 66}, "permittivity_at_633_nm": {"ε1": -9.5, "ε2": 28}, "interband_ε2": {"0.5 eV": 119, "0.75 eV": 79, "1 eV": 56, "1.25 eV": 49, "1.5 eV": 43, "2 eV": 27, "3 eV": 20, "5 eV": 18}, "plasmonic_quality_−ε1/ε2_at_633_nm": 0.34, "colour_CIELAB": {"L*": 82, "a*": 3, "b*": 4, "C*": 5}, "sunlight_absorbed_by_an_opaque_piece_percent": 33, "daylight_through_a_10_nm_film_percent": 17, "width_of_hyperbolic_range_eV": 0.0, "absorption_of_a_small_sphere_in_water_um2_per_um3": {"400 to 700 nm": 11, "700 to 1350 nm": 3.1}, "mean_interband_ε2_from_800_to_2500_nm": 64}, "ground_state": {"method": "r²SCAN", "program": "dft", "energy_above_hull_meV_per_atom": 48, "magnetic_order": "none"}, "notes_on_the_results": {"notes": ["The free electrons' plasma energy is 4.75 eV (4.8 across c and 4.5 along c). The mean ε₁ first rises through zero at 3.19 eV, but with an ε₂ of 20 that is too damped to count as a plasmon. The lowest zero that is sharp, or has little loss, is the plasmon at 11.06 eV.", "The mean ε₂ of the transitions between bands is already over 1 at 0.3 eV, the lowest energy that is looked at, so no onset is given. A clear window, in which it stays under 1 just above the plasmon, is looked for only where the plasmon lies under 5 eV.", "At 633 nm, depending on the polarisation, it reflects 67% across c and 64% along c, a contrast of 3 points.", "The absorption of a small sphere of it in water has no strong, clear peak between 0.5 and 5 eV, but rises to 27 μm² per μm³ by 5 eV. The sphere's plasmon needs ε₁ near −3.5 and a small ε₂.", "From 3.85 eV to 4.08 eV, ε₁ is negative for one polarisation and positive for another, and that is the widest of several such stretches. But to count as hyperbolic it has to be larger in size than ε₂ in both, and no such range is 0.05 eV wide. Within that stretch it comes nearest at 3.99 eV, where ε is −1.3 + 21i across c and 1.3 + 21i along c."]}, "run_times": {"this_property": ["r²SCAN single point with independent-particle optics (10 atoms, 507 k-points, 171 bands, k·p interpolation between the k-points): 2.8 min on 4 vCPUs (AMD EPYC)."]}}